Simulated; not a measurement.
{"film": "amorphous In–Hf–Zn oxide (In:Hf:Zn = 3:1:2)", "defect": "one added H", "series": "Added H atoms in amorphous In–Hf–Zn oxide (In:Hf:Zn = 3:1:2), from site to site", "method": "Plane-wave PAW DFT in our DFT code, at the one k-point (¼, ¼, ¼) and at the film's own fixed lattice. r²SCAN found the structures, with the middle of a smooth cutoff at 330 eV in the searches and then at 540 eV. HSE06, DD-PBE0 and HISS are single points at those structures, at 510 eV. DD-PBE0 has 1/ε∞ = 0.251 of exact exchange, by the film's calculated ε∞, and HISS is a double range-separated hybrid. An even number of electrons was relaxed without spin, and then tested for a lower magnetic state in r²SCAN, but in the hybrids only at saddles with a narrow gap. \"HSE06, relaxed\" is no single point, but has each structure converged again in HSE06. At each charge DFT relaxed starting structures about the site, and for a full shell that stayed there a learned potential proposed more. The lowest form at the site was taken, which needn't be the lowest in the cell. Where hops were searched, it then settled, step by step, into any lower minimum that it reaches with its electrons kept, either over less than 0.2 eV or, if that minimum is no hop away, by a way no higher than its lowest hop. Values are for the settled form unless they say otherwise. H was searched throughout one sphere, of radius 3.5 Å about an O, so its forms lie at different places. At +1 it's a hydroxyl. At −1 it was searched as H⁻ on metal, and separately as a hydroxyl beside two electrons that metals trap within 4.2 Å of the H, and a level takes the lower of those in each method unless it says otherwise. That second search mostly began by drawing two metals together as the O between them made way, or by making room for a lone pair on any Sn, Sb or Ge. It had no learned potential, hops or settling, so how fast its form arises is unknown, and charge 0 wasn't started from it. A hop moves an O or H by over 1.5 Å to another site, or changes what an H is bonded to. It keeps any trapped electrons at every minimum and saddle on its way, and in r²SCAN has a barrier back of at least 0.15 eV. Its barrier is r²SCAN's highest saddle over the start, with no zero-point energy or correction for images. Where it has several, those within 0.1 eV of that one were tested too, and some lower ones, as where its prefactor is large. Its rate adds the waiting time over any of them that lengthens the wait by a quarter or more in some method. An untested one may still be the slowest. A rate is along that one way, and counts no time in any minimum but the start. A hop's end may fall further. A single hop may be undone, so these aren't the activation energies of diffusion. Climbing-image nudged elastic bands (NEBs) ran towards the likeliest neighbouring minima. A saddle was sought at each hump, and any that converged was relaxed down both sides, until saddles, or NEBs with no hump, joined the two ends, or a few rounds had run. The lowest hops found are given, with each sort of end in turn. Rates are from harmonic transition-state theory with quantum modes and no thermal expansion, times Skodje and Truhlar's tunnelling factor for a parabolic barrier. A prefactor is one saddle's rate divided by exp(−barrier/kT), so it includes the zero-point energy, which the barrier leaves out. Every method's rate has r²SCAN's prefactor, in which any other mode within 15 cm⁻¹ of zero counts as 15. The modes are the whole cell's, at the lower cutoff. Structures and charges are r²SCAN's. A metal counts as bonded to O and to H within 2.65 and 2.45 Å for In, 2.75 and 2.45 Å for Hf and 2.5 and 2.25 Å for Zn. A bond to O is broken or made if it passes that by 0.15 Å on both sides. Coordinates are in Å from the O, the vacant site, the H or the middle of two H.", "film's_making": "The film is modelled by 6 cubic and periodic cells of 145 atoms, with no surface and no hydrogen of their own. They're fully oxidised (In at +3, Hf at +4, Zn at +2), so no cation dopes them, and they have no carriers. A learned potential cooled each from a melt, at 30 K/ps from 1,900 to 700 K, at no pressure. Its cations began mixed at random, and cells so small can't show whether they would separate. 1 more of this film's cells was dropped for beginning to crystallise. r²SCAN relaxed the cells to zero pressure, though a cube keeps a shear stress, mostly of 1 to 2 GPa, and aged them: it put a vacancy (neutral, and +2) or a proton at each O, or a hydride beside each metal atom, relaxed, undid that and relaxed again, and kept forms that were over 0.04 eV lower with no O–O or metal–metal bond. A wider search can still find lower ones. A sputtered or ALD film isn't made so, and its structure may differ.", "known_errors": "A random sample of defects was repeated, across some tens of amorphous oxides of In or Sn with various other cations. At the same structures, 55 r²SCAN barriers differed in VASP by 0.04 eV (root mean square; 5% of their mean). Against the RPA at the same structures, 227 barriers differed by 14% of their mean in r²SCAN, 8% in HSE06, 7% in DD-PBE0 and 18% in HISS (root mean squares). On average r²SCAN's were 7% lower, and HISS's 7% higher. The following tests are of the same methods in amorphous In–Ga–Zn oxides, and not in this film. At 34 sites r²SCAN's search was repeated with twice the effort and another seed. Of their 50 lowest barriers, 37 stayed within 0.05 eV. The rest moved by a median of 24%, and three several-fold, mostly as the defect began in another form. At the full cutoff and with opposite finite differences, 12 hops' r²SCAN prefactors moved by 0.08 of a decade (root mean square; 20%), but the harmonic approximation itself wasn't tested. Converged again in cells eight times as large, in r²SCAN at the lower cutoff, 61 barriers moved by 0.10 eV (root mean square; 12% of their mean), and most where the defect rearranges the film widely. Nine more had saddles whose filled level lay over r²SCAN's conduction edge or within 0.3 eV of it, and at least four of those ionised. Even with their electrons kept at the defect, the nine fell by 25% on average (17% in HSE06 at those structures), and two by over 75%. ", "lab_check": "Nothing that this method gives for defects in this film has been checked against measurements. Against six measured amorphous oxides with Sn or Mg, HSE06's gaps were on average 31% too narrow, and HISS's and DD-PBE0's 12 and 15% off (root mean squares). What follows is of the same method in oxides of In, Ga and Zn alone. We found no measurement of single hops in a film, or of H⁻'s, so only H⁺'s long-range diffusion was tested. For H⁺ in crystalline In₂O₃, HSE06's diffusivity at 450 °C was 6 times the measured one, within our bar of 30 times, but its activation energy was 44% (0.21 eV) too high, which misses our bar of 25%. In amorphous InGaZnO₄, HSE06's diffusivity (a geometric mean of eight cells) was off from four measured ones by a factor of 12 (from the logarithms' root mean square), within the bar of 30, being about 12 times too low at 100 °C and 19 times too high at 400. Its activation energy was 54% (0.44 eV) over the slope through those four, which misses the bar of 25%, and the other methods' were 46 to 68% over. The search was widened after the first comparison, in which HSE06 had a factor of 14 and 61%. The four are from one study, by way of a later paper's figure, of films rich in H whose ratio we took to be 1:1:1, and don't lie on one line: deuterium's slope up to 200 °C is 0.89 eV, and H's from 300 °C is 1.29. In crystalline ZnO, where we set no bar as measured slopes disagree, HSE06's diffusivity at 300 °C was about 85 times two measured ones, which traps may lower. Models of films' anneals and transistors' drift that were built on like calculations have missed their tests against measurements.", "cell": {"atoms": "In30 Hf10 Zn20 O85", "side_Å": 12.2, "film's_density_g/cm³": 7.16}, "site": "cell 1, site 98, an O that was chosen at random, apart from its cell's others", "charges": [{"charge": "+1", "start": {"hydrogen_is": "a hydroxyl", "hydrogen": [{"nearest_O_Å": 1.014, "next_O_Å": 1.58, "between_those_O_Å": 2.59, "nearest_O's_metals": "In at 2.10 Å (6 O), In at 2.14 Å (5 O)", "Bader_charge_e": 0.62}]}, "search": "32 relaxations at neighbouring places, 49 NEBs and 58 saddles", "hops": [{"hop": "the proton moves to another O", "saddles_on_the_way": 3, "H_moves_Å": [2.75], "film's_change": {"furthest_move": "O by 0.69 Å", "move_over_0.5_Å": "1 O and 1 In", "bonds_broken": "2 In–O", "bonds_made": "1 In–O, 1 Hf–O and 1 Zn–O"}, "saddle": {"its_unstable_mode_moves_most": "H", "hydrogen": [{"nearest_O_Å": 1.175, "next_O_Å": 1.32, "between_those_O_Å": 2.5, "nearest_O's_metals": "Hf at 2.10 Å (6 O), In at 2.19 Å (5 O)", "Bader_charge_e": 0.62}], "atoms_within_3.5_Å_of_the_moving_H_xyz": "H 0.00 0.00 0.00; O -1.06 -0.37 -0.34; O 1.21 0.36 0.39; In -1.28 -2.15 0.92; In -0.20 1.58 -2.14; O 1.38 0.26 -2.32; In 1.23 1.22 2.27; O 0.67 -2.77 0.33; O -0.92 2.17 1.78; In 1.14 -2.16 -1.67; In 2.93 0.48 -0.86; Hf -2.37 -0.86 -1.91; O -0.91 -2.38 -2.23; Zn 1.49 -2.34 2.02", "imaginary_wavenumber_cm⁻¹": 928}, "end": {"hydrogen_is": "a hydroxyl", "hydrogen": [{"nearest_O_Å": 0.982, "next_O_Å": 2.08, "between_those_O_Å": 3.04, "nearest_O's_metals": "Hf at 2.14 Å (6 O), In at 2.21 Å (5 O)", "Bader_charge_e": 0.63}]}, "end_over_the_start_eV": {"r²SCAN": 0.25, "HSE06": 0.15, "DD-PBE0": 0.15, "HISS": 0.03, "HSE06, relaxed": 0.14}, "barrier_eV": {"r²SCAN": 0.55, "HSE06": 0.56, "DD-PBE0": 0.56, "HISS": 0.58, "HSE06, relaxed": 0.56}, "barrier's_range_across_methods": {"eV": 0.03, "percent_of_their_mean": 6}, "zero-point_change_eV": -0.13, "other_saddles_that_slow_it": [{"over_r²SCAN's_highest_eV": {"r²SCAN": -0.07, "HSE06": -0.16, "DD-PBE0": -0.16, "HISS": -0.28}, "imaginary_wavenumber_cm⁻¹": 72, "zero-point_change_eV": 0.02, "prefactor_THz": {"100 °C": 4.9, "250 °C": 6.1, "400 °C": 7.0}}], "rates": {"100 °C": {"prefactor_THz": 1600.0, "log10_of_the_rate_per_second": {"r²SCAN": 6.2, "HSE06": 7.1, "DD-PBE0": 7.1, "HISS": 7.3, "HSE06, relaxed": 7.1}, "range_in_decades": 1.1, "H's_rate_over_D's": 1.0}, "250 °C": {"prefactor_THz": 640.0, "log10_of_the_rate_per_second": {"r²SCAN": 8.2, "HSE06": 8.8, "DD-PBE0": 8.8, "HISS": 9.1, "HSE06, relaxed": 8.8}, "range_in_decades": 0.9, "H's_rate_over_D's": 1.0}, "400 °C": {"prefactor_THz": 410.0, "log10_of_the_rate_per_second": {"r²SCAN": 9.3, "HSE06": 9.7, "DD-PBE0": 9.7, "HISS": 10.1, "HSE06, relaxed": 9.8}, "range_in_decades": 0.8, "H's_rate_over_D's": 1.0}}, "notes": ["Its rates, and H's over D's (in r²SCAN), count the other saddle given too, while the barrier and the prefactor beside them are those of r²SCAN's highest alone. A height over it is from single points at both saddles, as the search left them, with spin tested only at a narrow gap. Relaxed HSE06 takes HSE06's."]}, {"hop": "the proton moves to another O", "saddles_on_the_way": 1, "H_moves_Å": [2.52], "film's_change": {"furthest_move": "O by 0.86 Å", "move_over_0.5_Å": "3 O, 1 Zn and 1 Hf", "bonds_broken": "1 In–O, 1 Hf–O and 1 Zn–O", "bonds_made": "2 Hf–O and 2 Zn–O"}, "saddle": {"its_unstable_mode_moves_most": "H", "hydrogen": [{"nearest_O_Å": 1.189, "next_O_Å": 1.27, "between_those_O_Å": 2.44, "nearest_O's_metals": "Zn at 1.97 Å (5 O), In at 2.25 Å (5 O), Hf at 2.49 Å (7 O)", "Bader_charge_e": 0.59}], "atoms_within_3.5_Å_of_the_moving_H_xyz": "H 0.00 0.00 0.00; O 0.12 -0.52 1.06; O -0.35 0.66 -1.03; In -0.94 1.93 0.49; Zn -0.62 -2.12 0.19; O 2.39 0.14 -0.45; O 1.00 1.89 1.66; Hf 2.38 0.40 1.53; In 0.96 0.79 -2.64; In 2.27 -1.80 -1.17; In -1.12 -0.35 2.93; O -1.40 -2.40 -1.56; O 1.31 -2.93 0.21; O -1.93 1.46 2.23; O 1.09 -1.34 -2.90", "imaginary_wavenumber_cm⁻¹": 905}, "end": {"hydrogen_is": "a hydroxyl", "hydrogen": [{"nearest_O_Å": 0.979, "next_O_Å": 1.9, "between_those_O_Å": 2.85, "nearest_O's_metals": "Zn at 1.95 Å (5 O), In at 2.24 Å (5 O), In at 2.26 Å (6 O)", "Bader_charge_e": 0.59}]}, "end_over_the_start_eV": {"r²SCAN": 0.18, "HSE06": 0.07, "DD-PBE0": 0.08, "HISS": -0.01, "HSE06, relaxed": 0.07}, "barrier_eV": {"r²SCAN": 0.93, "HSE06": 0.93, "DD-PBE0": 0.93, "HISS": 0.98, "HSE06, relaxed": 0.92}, "barrier's_range_across_methods": {"eV": 0.07, "percent_of_their_mean": 7}, "zero-point_change_eV": -0.11, "rates": {"100 °C": {"prefactor_THz": 140.0, "log10_of_the_rate_per_second": {"r²SCAN": 1.6, "HSE06": 1.6, "DD-PBE0": 1.6, "HISS": 0.8, "HSE06, relaxed": 1.8}, "range_in_decades": 0.9, "H's_rate_over_D's": 4.0}, "250 °C": {"prefactor_THz": 46.0, "log10_of_the_rate_per_second": {"r²SCAN": 4.7, "HSE06": 4.7, "DD-PBE0": 4.7, "HISS": 4.2, "HSE06, relaxed": 4.8}, "range_in_decades": 0.7, "H's_rate_over_D's": 2.6}, "400 °C": {"prefactor_THz": 28.0, "log10_of_the_rate_per_second": {"r²SCAN": 6.5, "HSE06": 6.5, "DD-PBE0": 6.5, "HISS": 6.1, "HSE06, relaxed": 6.6}, "range_in_decades": 0.5, "H's_rate_over_D's": 2.1}}}, {"hop": "the proton moves to another O", "saddles_on_the_way": 3, "at_the_highest": "H turns on its O", "H_moves_Å": [3.8], "film's_change": {"furthest_move": "Zn by 0.87 Å", "move_over_0.5_Å": "2 Zn, 1 O and 1 In", "bonds_broken": "1 In–O and 2 Zn–O", "bonds_made": "1 Hf–O and 2 Zn–O"}, "saddle": {"its_unstable_mode_moves_most": "H", "hydrogen": [{"nearest_O_Å": 0.972, "next_O_Å": 2.04, "between_those_O_Å": 2.79, "nearest_O's_metals": "Zn at 2.02 Å (4 O), In at 2.25 Å (6 O), In at 2.36 Å (6 O)", "Bader_charge_e": 0.57}], "atoms_within_3.5_Å_of_the_moving_H_xyz": "H 0.00 0.00 0.00; O -0.51 0.81 0.19; O 1.81 -0.34 -0.88; Zn 1.06 1.40 1.32; O -0.19 -1.95 1.28; In -1.78 -1.72 -0.25; Zn 0.75 0.23 -2.45; In 1.52 -2.20 0.13; O -0.14 -2.58 -1.23; In -1.82 1.55 -1.63; In -2.30 1.13 1.50; O 0.35 2.17 -2.04; O 0.42 0.53 2.92; O -3.03 0.00 -0.37; O -1.13 0.14 -3.07; O 2.92 0.40 1.60; Zn 3.34 0.94 -0.28", "imaginary_wavenumber_cm⁻¹": 229}, "end": {"hydrogen_is": "a hydroxyl", "hydrogen": [{"nearest_O_Å": 1.01, "next_O_Å": 1.6, "between_those_O_Å": 2.6, "nearest_O's_metals": "Zn at 2.07 Å (4 O), In at 2.32 Å (5 O), In at 2.42 Å (6 O), In at 2.47 Å (6 O)", "Bader_charge_e": 0.6}]}, "end_over_the_start_eV": {"r²SCAN": 0.89, "HSE06": 0.89, "DD-PBE0": 0.89, "HISS": 0.92}, "barrier_eV": {"r²SCAN": 1.06, "HSE06": 1.1, "DD-PBE0": 1.09, "HISS": 1.12, "HSE06, relaxed": 1.1}, "barrier's_range_across_methods": {"eV": 0.07, "percent_of_their_mean": 6}, "zero-point_change_eV": -0.02, "rates": {"100 °C": {"prefactor_THz": 6.1, "log10_of_the_rate_per_second": {"r²SCAN": -1.5, "HSE06": -2.0, "DD-PBE0": -2.0, "HISS": -2.4, "HSE06, relaxed": -2.1}, "range_in_decades": 0.9, "H's_rate_over_D's": 1.1}, "250 °C": {"prefactor_THz": 6.6, "log10_of_the_rate_per_second": {"r²SCAN": 2.6, "HSE06": 2.3, "DD-PBE0": 2.3, "HISS": 2.0, "HSE06, relaxed": 2.2}, "range_in_decades": 0.6, "H's_rate_over_D's": 1.1}, "400 °C": {"prefactor_THz": 7.2, "log10_of_the_rate_per_second": {"r²SCAN": 4.9, "HSE06": 4.6, "DD-PBE0": 4.7, "HISS": 4.4, "HSE06, relaxed": 4.6}, "range_in_decades": 0.5, "H's_rate_over_D's": 1.1}}, "notes": ["At the end, relaxing in HSE06 led to another structure, with a move of 0.6 Å, so that has no value."]}], "notes": ["It also shifts to and from a neighbouring place, over less than 0.2 eV and with too low a barrier back to count as a hop."]}, {"charge": "−1", "start": {"hydrogen_is": "H on metal", "hydrogen": [{"nearest_O_Å": 2.463, "its_metals": "In at 1.78 Å (4 O), Zn at 1.96 Å (4 O), In at 2.19 Å (5 O)", "Bader_charge_e": -0.45}]}, "search": "22 relaxations at neighbouring places, 15 NEBs and 23 saddles", "ionising": "It can give electrons to the conduction band, as it becomes a hydroxyl. In r²SCAN the lowest such way found has its top 1.21 eV over the start. That is only an upper bound, and has no rate, since the band lies well over its true edge at this k-point.", "hops": [{"hop": "H moves among the metals", "saddles_on_the_way": 1, "H_moves_Å": [1.97], "film's_change": {"furthest_move": "O by 1.57 Å", "move_over_0.5_Å": "5 O, 1 In and 1 Zn", "bonds_broken": "5 In–O and 2 Zn–O", "bonds_made": "3 In–O, 1 Hf–O and 3 Zn–O"}, "saddle": {"its_unstable_mode_moves_most": "O", "hydrogen": [{"nearest_O_Å": 2.339, "its_metals": "In at 1.92 Å (5 O), In at 1.95 Å (5 O)", "Bader_charge_e": -0.45}], "moving_O's_metals": "Zn at 1.90 Å (4 O), Zn at 1.98 Å (5 O), Zn at 1.99 Å (4 O)", "atoms_within_3.5_Å_of_the_moving_O_xyz": "O 0.00 0.00 0.00; Zn 0.70 0.06 -1.77; Zn -0.58 -0.42 1.85; Zn -1.86 -0.20 -0.67; H -0.55 -2.30 0.13; In 1.40 -2.40 0.04; O -2.49 -0.52 1.20; O -1.02 -1.26 -2.35; O 2.47 1.07 1.39; O 0.25 1.82 -2.60; O 0.70 3.14 0.27; O -2.04 2.49 -0.51; O 2.93 -1.20 -0.88; O -1.42 1.57 2.56; Hf -1.06 3.08 1.24", "imaginary_wavenumber_cm⁻¹": 79}, "end": {"hydrogen_is": "H on metal", "hydrogen": [{"nearest_O_Å": 2.493, "its_metals": "In at 1.80 Å (5 O), Zn at 1.81 Å (5 O)", "Bader_charge_e": -0.45}]}, "end_over_the_start_eV": {"r²SCAN": 0.17, "HSE06": 0.17, "DD-PBE0": 0.17, "HISS": 0.18, "HSE06, relaxed": 0.16}, "barrier_eV": {"r²SCAN": 0.54, "HSE06": 0.53, "DD-PBE0": 0.53, "HISS": 0.53, "HSE06, relaxed": 0.52}, "barrier's_range_across_methods": {"eV": 0.02, "percent_of_their_mean": 5}, "zero-point_change_eV": 0.01, "rates": {"100 °C": {"prefactor_THz": 1.9, "log10_of_the_rate_per_second": {"r²SCAN": 4.9, "HSE06": 5.1, "DD-PBE0": 5.1, "HISS": 5.1, "HSE06, relaxed": 5.3}, "range_in_decades": 0.3, "H's_rate_over_D's": 1.1}, "250 °C": {"prefactor_THz": 2.0, "log10_of_the_rate_per_second": {"r²SCAN": 7.1, "HSE06": 7.2, "DD-PBE0": 7.2, "HISS": 7.2, "HSE06, relaxed": 7.3}, "range_in_decades": 0.2, "H's_rate_over_D's": 1.1}, "400 °C": {"prefactor_THz": 2.1, "log10_of_the_rate_per_second": {"r²SCAN": 8.2, "HSE06": 8.3, "DD-PBE0": 8.3, "HISS": 8.3, "HSE06, relaxed": 8.4}, "range_in_decades": 0.2, "H's_rate_over_D's": 1.1}}}, {"hop": "H moves among the metals", "saddles_on_the_way": 1, "H_moves_Å": [2.49], "film's_change": {"furthest_move": "O by 1.58 Å", "move_over_0.5_Å": "1 O and 1 In", "bonds_broken": "2 In–O", "bonds_made": "2 In–O and 1 Zn–O"}, "saddle": {"its_unstable_mode_moves_most": "H", "hydrogen": [{"nearest_O_Å": 2.067, "its_metals": "In at 1.77 Å (5 O), In at 2.31 Å (4 O)", "Bader_charge_e": -0.42}], "atoms_within_3.5_Å_of_the_moving_H_xyz": "H 0.00 0.00 0.00; In -0.43 0.30 -1.69; O 1.71 -0.60 1.00; In 0.90 -2.12 -0.16; O -2.26 0.52 -0.51; In -1.95 1.04 1.43; O -1.07 -1.01 2.25; O -0.21 -1.88 -1.94; O 1.88 0.30 -1.99; In 2.58 1.16 -0.14; Hf 0.94 -0.40 2.76; O -0.11 1.35 2.67; O 1.23 2.84 -0.17; Zn -0.96 3.06 -0.92; Zn -1.79 -2.55 1.28; O -0.06 2.28 -2.53; O -1.38 3.03 0.94", "imaginary_wavenumber_cm⁻¹": 287}, "end": {"hydrogen_is": "H on metal", "hydrogen": [{"nearest_O_Å": 2.34, "its_metals": "Zn at 1.70 Å (5 O), In at 1.84 Å (4 O)", "Bader_charge_e": -0.41}]}, "end_over_the_start_eV": {"r²SCAN": 0.19, "HSE06": 0.06, "DD-PBE0": 0.06, "HISS": -0.09, "HSE06, relaxed": 0.06}, "barrier_eV": {"r²SCAN": 0.81, "HSE06": 0.75, "DD-PBE0": 0.75, "HISS": 0.69, "HSE06, relaxed": 0.75}, "barrier's_range_across_methods": {"eV": 0.12, "percent_of_their_mean": 16}, "zero-point_change_eV": 0.0, "rates": {"100 °C": {"prefactor_THz": 8.2, "log10_of_the_rate_per_second": {"r²SCAN": 2.0, "HSE06": 2.8, "DD-PBE0": 2.8, "HISS": 3.6, "HSE06, relaxed": 2.8}, "range_in_decades": 1.6, "H's_rate_over_D's": 1.4}, "250 °C": {"prefactor_THz": 8.7, "log10_of_the_rate_per_second": {"r²SCAN": 5.1, "HSE06": 5.7, "DD-PBE0": 5.7, "HISS": 6.3, "HSE06, relaxed": 5.8}, "range_in_decades": 1.1, "H's_rate_over_D's": 1.3}, "400 °C": {"prefactor_THz": 8.9, "log10_of_the_rate_per_second": {"r²SCAN": 6.9, "HSE06": 7.3, "DD-PBE0": 7.3, "HISS": 7.8, "HSE06, relaxed": 7.4}, "range_in_decades": 0.9, "H's_rate_over_D's": 1.3}}}, {"hop": "from H on metal to a hydroxyl", "saddles_on_the_way": 1, "H_moves_Å": [3.48], "film's_change": {"furthest_move": "In by 1.14 Å", "move_over_0.5_Å": "2 In and 1 O", "bonds_broken": "1 In–O", "bonds_made": "2 In–O"}, "saddle": {"its_unstable_mode_moves_most": "H", "hydrogen": [{"nearest_O_Å": 1.402, "next_O_Å": 2.62, "between_those_O_Å": 3.04, "nearest_O's_metals": "In at 2.08 Å (6 O), In at 2.19 Å (5 O), In at 2.33 Å (5 O)", "its_metals": "In at 1.82 Å (4 O), In at 2.23 Å (6 O)", "Bader_charge_e": -0.04}], "atoms_within_3.5_Å_of_the_moving_H_xyz": "H 0.00 0.00 0.00; O -1.31 -0.26 0.42; In 1.26 0.08 -1.32; In -0.56 0.93 1.95; O -0.58 -0.25 -2.54; In -2.12 0.80 -1.49; Zn 0.64 2.72 -0.55; O 1.32 -2.10 -1.49; O 0.38 -1.23 2.69; O 2.72 -0.60 1.08; O 0.07 2.82 1.31; Zn -0.28 -2.75 1.64; O -1.18 2.75 -1.28; In -0.75 -2.52 -2.06; O -1.27 -3.09 -0.04; O 1.51 2.08 -2.29; In -2.84 -1.81 0.75", "imaginary_wavenumber_cm⁻¹": 1029}, "end": {"hydrogen_is": "a hydroxyl", "hydrogen": [{"nearest_O_Å": 0.983, "next_O_Å": 1.72, "between_those_O_Å": 2.57, "nearest_O's_metals": "In at 2.10 Å (6 O), In at 2.11 Å (5 O)", "Bader_charge_e": 0.62}], "trapped_electrons": {"of_the_highest_filled_level": "In with 4 O has 28% (and gains 0.86 e), In with 5 O has 10% (and gains 0.22 e)", "closest_of_those_metals": "In–In at 3.15 Å, against 3.89 in the perfect film"}}, "end_over_the_start_eV": {"r²SCAN": -0.49, "HSE06": -0.6, "DD-PBE0": -0.6, "HISS": -0.58, "HSE06, relaxed": -0.61}, "barrier_eV": {"r²SCAN": 0.92, "HSE06": 0.95, "DD-PBE0": 0.97, "HISS": 1.12, "HSE06, relaxed": 0.95}, "barrier's_range_across_methods": {"eV": 0.2, "percent_of_their_mean": 20}, "zero-point_change_eV": -0.07, "rates": {"100 °C": {"prefactor_THz": 110.0, "log10_of_the_rate_per_second": {"r²SCAN": 1.6, "HSE06": 1.1, "DD-PBE0": 1.0, "HISS": -1.1, "HSE06, relaxed": 1.2}, "range_in_decades": 2.7, "H's_rate_over_D's": 2.9}, "250 °C": {"prefactor_THz": 49.0, "log10_of_the_rate_per_second": {"r²SCAN": 4.8, "HSE06": 4.5, "DD-PBE0": 4.4, "HISS": 2.9, "HSE06, relaxed": 4.5}, "range_in_decades": 1.9, "H's_rate_over_D's": 2.0}, "400 °C": {"prefactor_THz": 36.0, "log10_of_the_rate_per_second": {"r²SCAN": 6.7, "HSE06": 6.4, "DD-PBE0": 6.3, "HISS": 5.2, "HSE06, relaxed": 6.4}, "range_in_decades": 1.5, "H's_rate_over_D's": 1.7}}}]}], "note_on_the_runs": "A run of rough relaxations has up to four, with the time of all and the steps of the longest.", "run_times": ["rough r²SCAN relaxations of a search, in our DFT code, 15 runs (146 atoms): 94 to 2,346 s each on 4 vCPUs (AMD EPYC, Intel Xeon).", "rough r²SCAN bands, with their saddles and descents, in our DFT code, 64 runs (146 atoms): 233 to 6,789 s each on 4 vCPUs (AMD EPYC, AMD EPYC 9755, Intel Xeon).", "r²SCAN saddle search and single point, in our DFT code, 7 runs (146 atoms): 236 to 524 s each on 8 vCPUs (AMD EPYC, Intel Xeon).", "single points in HSE06, DD-PBE0, HISS, with the search for lower states, in our DFT code, 11 runs (146 atoms): 42 to 59 s each on one H100.", "HSE06 saddle search and single point, in our DFT code, 3 runs (146 atoms): 572 to 861 s each on 16 vCPUs (AMD EPYC).", "r²SCAN relaxation and single point, in our DFT code, 6 runs (146 atoms): 209 to 723 s each on 8 vCPUs (AMD EPYC, Intel Xeon).", "HSE06 relaxation and single point, in our DFT code, 5 runs (146 atoms): 22 to 45 s each on one H100.", "the whole cell's rough r²SCAN force constants, by finite differences, in our DFT code, 9 runs (146 atoms): 148 to 222 s each on one H100.", "single points in HSE06, DD-PBE0, HISS, with the search for lower states, in our DFT code (146 atoms): 831 s on 16 vCPUs (AMD EPYC).", "HSE06 saddle search and single point, in our DFT code, 3 runs (146 atoms): 38 to 79 s each on one H100.", "HSE06 relaxation and single point, in our DFT code (146 atoms): 1,036 s on 16 vCPUs (Intel Xeon).", "single points in r²SCAN, HSE06, DD-PBE0, HISS, with the search for lower states, in our DFT code, 2 runs (146 atoms): 53 to 71 s each on one H100."]}